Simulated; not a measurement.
{"formula": "Ag2PdF4", "space_group": "I4/mmm", "property": "refractive index and optical absorption", "method": {"name": "r²SCAN by independent particles, moved to HSE06's gap, without excitons, local fields, phonons or spin–orbit coupling", "program": "dft", "known_error": "In our tests on 54 crystals with direct gaps over 1.2 eV, it missed the refractive index measured below the gap by 3% on average, while Abbe numbers were about a quarter too high, and absorption near the edge was often only half the measured."}, "notes": ["If this gap lies between the filled and the empty d levels of Pd, excitations within that shell can absorb light far below it.", "The onsets share the error of HSE06's gap. We have no test on such crystals, and in our tests on nine compounds of Pd, Pt or Ir without moments, none an oxide, fluoride or chloride, HSE06 missed the measured gap by 0.3 eV on average, either way.", "Coordinates of k are in the reciprocal axes of the conventional cell.", "The remaining notes are on the crystal's structure and ground state.", "r²SCAN puts Cu's and Ag's filled d levels too high, so such a compound's gap is typically 1 to 2 eV too narrow, and can close."], "caution": "Some of these results are doubtful; see the notes after them.", "values": {"refractive_index_at_long_wavelengths": 1.79, "electronic_permittivity": 3.21, "refractive_index_at_589_nm": 1.83, "refractive_index_at_589_nm_by_polarisation": {"across c": 1.85, "along c": 1.79}, "birefringence_at_long_wavelengths": 0.059, "birefringence_at_589_nm": 0.06, "abbe_number": 27, "onset_of_direct_absorption_at_1_per_μm_eV": 3.87, "onset_above_band_gap_eV": 0.57, "onset_of_direct_absorption_at_10_per_μm_eV": 3.97, "direct_absorption_at_589_nm_per_μm": 0, "efficiency_of_an_ideal_solar_cell_0.5_μm_thick_by_direct_absorption_percent": 0.2}, "structure": {"cell": {"a": 5.867, "c": 6.097}, "sites": [["Ag", "4d", 0, 0.5, 0.25], ["Pd", "2a", 0, 0, 0], ["F", "8h", 0.2377, 0.2377, 0]], "relaxed_in": "r²SCAN", "starting_structure": "a calculated one, made by putting other elements into a structure from the Materials Project or the Crystallography Open Database and relaxing it with the learned potential PET-OMat"}, "ground_state": {"method": "r²SCAN", "program": "dft", "energy_above_hull_meV_per_atom": 39, "magnetic_order": "none"}, "notes_on_the_results": {"notes": ["Every transition is moved up by 1.54 eV, which makes the least direct gap 3.63 eV, as in HSE06. The band gap in HSE06 is 3.30 eV, and without phonons nothing is absorbed between the two.", "The transition across r²SCAN's least direct gap, at the zone-boundary point k = (0.5, 0.5, 0), is forbidden or nearly so: its Kane energy 2|p|²/m is under 0.01 eV. No transition at that point up to 3.0 eV higher has a mean Kane energy of 1 eV.", "The polarisations' onsets lie close together: their spread, from where one reaches 1 per μm to where all do, is 0.03 eV.", "Up to 11 eV, the mean ε₂, smoothed, has peaks of 0.97 at 4.1 eV, 7.9 at 7.5 eV and 2.6 at 9.6 eV.", "Spin–orbit coupling, which is left out, narrows the band gap by 0.06 eV, and may move the onsets by as much.", "The remaining notes are on the crystal's structure and ground state.", "The crystal's relaxation moved far from the starting structure.", "The crystal's relaxation began in space group Cmce with 14 atoms in the primitive cell, and ended within 0.03 Å of the higher symmetry of space group I4/mmm.", "The crystal lies 39 meV per atom above another structure of this formula, one built by analogy with a form of Ag₂NiF₄, in space group P2_1/c."]}, "run_times": {"this_property": ["HSE06 single point with band energies (7 atoms, 5×5×5 k-mesh, bands at 5 k-points): 16 s on 16 vCPUs (AMD EPYC).", "r²SCAN single point with independent-particle optics, 2 runs (7 atoms, 192 k-points): 10 s (1 k-point for the optics, 16 empty bands) and 82 s (28 empty bands) on 4 vCPUs (AMD EPYC).", "Together these used 10 vCPU-minutes."]}}